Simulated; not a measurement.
{"formula": "Mn2Al5", "space_group": "P6_3/mmc", "property": "magnetic moments under pressure", "method": {"name": "r²SCAN, from cells of slightly less and more volume with the shape and atoms relaxed, at 0 K", "program": "dft", "known_error": "In our tests of r²SCAN on three strongly magnetic metals, the net moment's fall with pressure was within 12% of the measured one in two of them, but three times too small in YFe₂, and in 29 crystals whose d ln m/d ln V was 1 or more, another meta-GGA found no magnetic order in half, and typically differed by a factor of two in the rest."}, "notes": ["The remaining notes are on the crystal's structure and ground state.", "r²SCAN can give a metal moments that are too large, or that the real one lacks, and can choose the wrong order."], "caution": "The crystal's structure or ground state is in some doubt; see the notes after the results.", "structure": {"cell": {"a": 7.628, "c": 8.136}, "sites": [["Mn", "2c", "1/3", "2/3", 0.25], ["Mn", "6h", 0.8823, 0.7646, 0.25], ["Al", "2a", 0, 0, 0], ["Al", "6h", 0.5349, 0.0698, 0.25], ["Al", "12k", 0.1983, 0.3966, 0.0475]], "relaxed_in": "r²SCAN", "starting_structure": "a calculated one from the Alexandria database"}, "values": {"log_moment_slope_with_log_volume": 1.47, "hydrostatic_bulk_modulus_GPa": 103}, "ground_state": {"method": "r²SCAN", "program": "dft", "energy_above_hull_meV_per_atom": 12, "magnetic_order": "antiferromagnetic"}, "notes_on_the_results": {"notes": ["With 2% less and more volume (steps of 0.02 in ln V), and the shape and atoms relaxed, in the same magnetic order, the pressure changes by +2.16 and −1.96 GPa, which is a bulk modulus of 103 GPa. Each 1% of volume changes a by 0.34% and c by 0.32%.", "The integral of the spin density's size, which is 0.85 μB per atom, changes by −2.93% when squeezed and by +2.95% when stretched, so d ln m/d ln V is 1.47.", "The remaining notes are on the crystal's structure and ground state.", "Learned potentials relaxed some other structures of this formula and put them higher, and DFT didn't calculate them, so one may still be lower."]}, "run_times": {"this_property": ["r²SCAN relaxation in a fixed cell, 5 runs (28 atoms, 294 k-points, spin-polarised): from 42 s (1 step) to 75 s (3 steps) on 16 vCPUs (AMD EPYC), summing to 5.4 min."]}}